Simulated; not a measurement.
{"formula": "Cu2Ga2Te3S", "space_group": "C2", "property": "point defect", "of": {"defect": "Cu vacancy"}, "method": {"name": "DD-RSH-CAM supercell at one k-point, with the atoms held where r²SCAN+rVV10 left them after a search in PBEsol, and corrected for its size", "program": "VASP 6.6.1, with our DFT code for the band gap and the permittivities, and pydefect 0.10.1 for the correction", "known_error": "This sort of defect wasn't checked systematically, but donors' levels deeper than 0.1 eV were 0.4 eV from measured ones on average, and anion vacancies' 0.2 eV."}, "notes": ["Charges from +1 to −1 were calculated, in a supercell of 48 atoms whose images lie 10.9 Å apart. There, at one mean-value k-point, away from Γ, VASP relaxed six defect structures with PBEsol, and then, with r²SCAN+rVV10, the best at each charge that the defect held. A relaxation stops, often at its first step in the second functional, once it is predicted to gain under 4 meV more in the first or 8 meV in the second, and that gain is counted. One that runs out of steps may have up to 50 meV left. The size correction (after Kumagai and Oba) uses a static permittivity of 12.4 to 13.4 by axis.", "A shallow level's depth isn't the hybrid's own, since the model takes its mass and permittivity from the study in r²SCAN.", "The remaining notes are on the crystal's structure and ground state.", "r²SCAN+rVV10 puts Cu's and Ag's filled d levels too high, so such a compound's gap is typically 0.6 to 1.1 eV too narrow, and can close."], "caution": "Some of these results are doubtful; see the notes after them.", "structure": {"cell": {"a": 12.885, "b": 5.837, "c": 5.816, "beta": 116.17}, "sites": [["Cu", "4c", 0.113, 0, 0.8357], ["Ga", "4c", 0.1194, 0.4545, 0.3866], ["Te", "2a", 0, 0.7312, 0], ["Te", "4c", 0.2495, 0.7221, 0.7656], ["S", "2b", 0, 0.2252, 0.5]], "relaxed_in": "r²SCAN+rVV10", "starting_structure": "a calculated one, made by putting other elements into a structure from the Materials Project or the Crystallography Open Database and relaxing it with the learned potential PET-OMat"}, "values": {"host_band_gap_eV": 1.81, "stable_charges": [0, -1], "transition_levels": [{"charges": "0/-1", "above_valence_band_eV": 0.04, "below_conduction_band_eV": 1.77, "kind": "shallow acceptor"}]}, "ground_state": {"method": "r²SCAN+rVV10", "program": "our DFT code", "energy_above_hull_meV_per_atom": 29, "magnetic_order": "none"}, "notes_on_the_results": {"notes": ["VASP then ran DD-RSH-CAM on two of the defect's structures and on the perfect cell, with the atoms held. Those are the states that were stable in r²SCAN or might become so, and the hybrid hasn't tested any other charge. The valence-band top is the perfect cell's highest level, moved by r²SCAN's step from its k-point to the true top, and the gap of 1.8 eV is DD-RSH-CAM's by our DFT code. These values leave out spin–orbit coupling, which narrows the ground state's gap by 0.09 eV. DD-RSH-CAM's share of exact exchange falls from 100% at short range to 9% at long range, which is the inverse of the crystal's electronic permittivity, and is half way between at 0.4 Å. In our tests DD-RSH-CAM gives Cu₂O its measured gap, but makes those of CuCl, CuBr and CuI 0.5 to 0.8 eV too wide.", "As the Fermi level rises through the gap, the defect's charge goes from 0 to −1. (0/−1) is shallow: no deeper state of its hole was found, and a hydrogen-like model with a calculated band mass of 0.44 free-electron masses binds it by roughly 0.036 eV. No positive state was found to be stable in the gap.", "Counting from the valence-band top, the study from r²SCAN+rVV10's energies, in HSE06's gap of 1.5 eV, has (0/−1) shallow, about 0.036 eV from the valence-band top by a hydrogen-like model.", "At a charge of −1, its nearest S (at first 2.27 Å away) moves by under 0.05 Å on average, and its 3 nearest Te (at first 2.55 to 2.59 Å away) move about 0.15 Å inwards.", "In DD-RSH-CAM some of the charge is in a band at a charge of 0, so that state is left out.", "These further numbers aren't settled. A state at a charge of 0 isn't counted, since some of the charge is in a band. If it is counted, then by DD-RSH-CAM's own states, at 0 and −1, (0/−1) lies 0.12 eV above the valence-band top. The energy of so spread a hole depends on the cell. At its one k-point, the perfect crystal's highest filled level lies 0.17 eV below the valence-band top, and the hole gains up to 0.17 eV by exchange with itself."]}, "run_times": {"this_property": ["Our DFT code, r²SCAN DFPT permittivity and Born charges with their ground state (8 atoms, 135 k-points, 320-point k-mesh for the density and further k-points of its own for the field's response): 3.1 min on 16 vCPUs (AMD EPYC).", "Our DFT code, RPA@r²SCAN dielectric matrix at one q-point with its ground state (8 atoms, 4 k-points, 819 empty bands, 150 eV screening cutoff): 19 s on 16 vCPUs (AMD EPYC).", "Our DFT code, DD-RSH-CAM single point (8 atoms, 75 k-points): 1.9 min on 16 vCPUs (Intel Xeon).", "Our DFT code, DD-RSH-CAM's screened stand-in single point with band energies (8 atoms, 75 k-points, bands at 2 k-points): 2.4 min on 16 vCPUs (AMD EPYC).", "Our DFT code, r²SCAN single point, 2 runs (8 atoms): 10 s (48 k-points) and 20 s (200 k-points) on 4 vCPUs (AMD EPYC).", "Our DFT code, r²SCAN single point with band energies, 2 runs (8 atoms): 8 s (5×5×5 k-mesh, bands at 4 k-points) and 17 s (135 k-points, bands at 179 k-points) on 16 vCPUs.", "Our DFT code, r²SCAN single point with band energies (8 atoms, 135 k-points, bands at 5 k-points): 18 s on 4 vCPUs (AMD EPYC).", "Our DFT code, HSE06 single point with band energies (8 atoms, 75 k-points, bands at 2 k-points): 91 s on 16 vCPUs (AMD EPYC).", "Our DFT code, r²SCAN DFPT Γ-point phonons, permittivity and Born charges with their ground state (8 atoms, 135 k-points, 320-point k-mesh for the density and further k-points of its own for the field's response): 5.6 min on 4 vCPUs (AMD EPYC 9R45).", "pydefect, finite-size charge corrections, 6 runs: 2 s each on 4 vCPUs, summing to 12 s.", "Its runs, timed or not, include those on the perfect crystal, and the semilocal search for the defect's structures."]}}